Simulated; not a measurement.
{"formula": "Cu2MnGeSe4", "space_group": "Pmn2_1", "property": "refractive index and optical absorption", "method": {"name": "r²SCAN by independent particles, moved to HSE06's gap, without excitons, local fields, phonons or spin–orbit coupling", "program": "dft", "known_error": "We have no test on magnets, and in our tests on 54 other crystals with direct gaps over 1.2 eV, it missed the refractive index measured below the gap by 3% on average."}, "notes": ["HSE06 can hold up moments and open a false gap in a compound that is really a metal, as many with one d electron or a mixed valence are.", "The onsets share the error of HSE06's gap. In our tests on 44 magnetic insulators of 3d metals, HSE06 missed the measured gap, mostly an edge of absorption, by 0.7 eV on average, and was usually too wide.", "The remaining notes are on the crystal's structure and ground state.", "r²SCAN can choose the wrong magnetic order, or give one to a crystal that really has none."], "caution": "Some of these results are doubtful; see the notes after them.", "values": {"refractive_index_at_long_wavelengths": 2.92, "electronic_permittivity": 8.54, "refractive_index_at_589_nm": 3.18, "refractive_index_at_589_nm_by_polarisation": {"along a": 2.94, "along b": 3.21, "along c": 3.37}, "birefringence_at_long_wavelengths": 0.141, "birefringence_at_589_nm": 0.458, "abbe_number": null, "onset_of_direct_absorption_at_1_per_μm_eV": 1.39, "onset_above_band_gap_eV": 0.07, "onset_of_direct_absorption_at_10_per_μm_eV": 1.91, "direct_absorption_at_589_nm_per_μm": 11, "efficiency_of_an_ideal_solar_cell_0.5_μm_thick_by_direct_absorption_percent": 31.6}, "structure": {"cell": {"a": 7.981, "b": 6.835, "c": 6.551}, "sites": [["Cu", "4b", 0.2489, 0.173, 0], ["Mn", "2a", 0, 0.3419, 0.4932], ["Ge", "2a", 0, 0.671, 0.9933], ["Se", "2a", 0, 0.3377, 0.881], ["Se", "2a", 0, 0.6884, 0.3602], ["Se", "4b", 0.241, 0.8423, 0.8661]], "relaxed_in": "r²SCAN", "starting_structure": "a calculated one from the Open Quantum Materials Database"}, "ground_state": {"method": "r²SCAN", "program": "dft", "energy_above_hull_meV_per_atom": 12, "magnetic_order": "antiferromagnetic"}, "notes_on_the_results": {"notes": ["Every transition is moved up by 0.74 eV, which makes the least direct gap 1.32 eV, as in HSE06. That is also its band gap.", "The transition across r²SCAN's least direct gap is weak: its Kane energy 2|p|²/m is 0.85 eV, as a mean over polarisations (2.5 along a, 0.00 along b and 0.03 along c). The first transition at that point whose mean Kane energy is 1 eV or more lies 0.09 eV higher.", "Some polarisation reaches 1 per μm at 1.33 eV, and at 1.42 eV all of them do, a spread of 0.09 eV. By axis, it is first reached at 1.33 eV along a, 1.41 eV along b and 1.41 eV along c.", "Up to 8 eV, the mean ε₂, smoothed, has peaks of 7.7 at 3.4 eV, 7.5 at 5.0 eV and 8.0 at 7.4 eV.", "Light of 589 nm lies above the direct gap, so the index there is the real part of a complex one, which we haven't tested and which can change fast with the wavelength. The mean index doesn't rise from 656 nm to 486, where it is 3.33 and 3.28, so it has no Abbe number.", "Sunlight (AM1.5G) offers 35.5 mA/cm² above the band gap of 1.32 eV, of which a film 500 nm thick on a mirror, with no reflection at its front, absorbs 33.7. With only the radiative loss of a perfect absorber with that gap, a film's efficiency would be 31.6%. That is as uncertain as the absorption near the edge.", "The shift exceeds the gap that it corrects, so the strength of the absorption near the edge is uncertain. Where that absorption is strong, the index is uncertain too, even at long wavelengths. In a magnet one shift for all transitions is crude, and those within an ion's own shell, which colour many such crystals, are missing.", "The order of its spins splits polarisations that the given structure makes alike, so the spread of the onsets is unsure, and the birefringence may owe something to that order.", "The remaining notes are on the crystal's structure and ground state.", "Without a U, the gap in r²SCAN of a compound with moments on an open d shell can be several times too narrow."]}, "run_times": {"this_property": ["HSE06 single point with band energies (32 atoms, 8 k-points, bands at 2 k-points, spin-polarised): 2.0 min on 32 vCPUs (AMD EPYC).", "r²SCAN single point with independent-particle optics, 2 runs (32 atoms, 54 k-points, spin-polarised): 2.2 min (1 k-point for the optics, 66 empty bands) and 2.2 h (153 empty bands) on 16 vCPUs (AMD EPYC).", "Together these used 37 vCPU-hours."]}}